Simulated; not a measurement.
{"formula": "HfRhAu2", "space_group": "P4/nmm", "property": "Mössbauer parameters", "of": {"nucleus": "197Au"}, "method": {"name": "r²SCAN", "program": "dft", "known_error": "Those of linear gold(I) were 11 to 38% too small, and those of square-planar gold(III) up to 1.9 mm/s off, most of all where the measured one is near zero."}, "notes": ["Spin–orbit coupling is left out, which can move the gradients at and beside Hf and Au. In our tests it moved some heavy elements' by next to nothing, and Bi's in Bi₂Se₃ by over half.", "The line was fitted to shifts from −1.47 to +2.45 mm/s, so one outside that range may be further off."], "caution": "Some of these results are doubtful; see the notes after them.", "structure": {"origin_choice": 2, "cell": {"a": 4.152, "c": 7.915}, "sites": [["Hf", "2c", 0.25, 0.25, 0.2214], ["Rh", "2a", 0.75, 0.25, 0], ["Au", "2b", 0.75, 0.25, 0.5], ["Au", "2c", 0.25, 0.25, 0.7584]], "relaxed_in": "r²SCAN", "starting_structure": "a calculated one from the Alexandria database"}, "values": {"sites": {"Au1": {"isomer_shift_mm_per_s": null, "quadrupole_splitting_mm_per_s": 0.02}, "Au2": {"isomer_shift_mm_per_s": null, "quadrupole_splitting_mm_per_s": -0.97, "Vzz_1e21_V_per_m2": -9.1, "asymmetry": 0, "Vzz_axis": "along c"}}}, "ground_state": {"method": "r²SCAN", "program": "dft", "energy_above_hull_meV_per_atom": 0, "magnetic_order": "none"}, "notes_on_the_results": {"notes": ["The parameters are for atoms at rest. Velocities are for the γ ray of 77.3 keV. The splitting has the sign of eQVzz, for the ground level's tabulated quadrupole moment Q of +547 mb (Stone, IAEA, INDC(NDS)-0833, 2021). A site's number counts its element's sites in the structure's order.", "At Au1 the isomer shift comes out as +2.14 mm/s.", "At Au1, a coarser mesh of k-points changes the quadrupole splitting by 0.02 mm/s.", "So its gradient, in 10²¹ V/m², isn't given as a value: Vzz = +0.23 along c and η = 0.", "At Au2 the isomer shift comes out as +2.88 mm/s.", "By Löwdin's projections in the DFT code, Au1's d orbitals hold 9.65 electrons, and dxy + dx²−y² − (dxz + dyz)/2 − dz² is +0.02, with z along the axis of Vzz; Au2's d orbitals hold 9.61 electrons, and dxy + dx²−y² − (dxz + dyz)/2 − dz² is −0.05, with z along the axis of Vzz. These counts move charge from anions to cations, so they compare only between sites with like neighbours, and to about 0.03 electron. A positive imbalance makes Vzz more positive, but uneven p orbitals, which aren't counted, often outweigh it.", "The isomer shift is against a source in Pt, from the density at the nucleus by a straight line that is fitted to the measured shifts of 12 sites. It misses those by nearly a fifth of their range, so the shift isn't given as a value."]}, "run_times": {"this_property": ["r²SCAN single point with electric field gradients (8 atoms, 2,744 k-points): 67 s on 4 vCPUs (Intel Xeon).", "r²SCAN single point with electric field gradients on a coarser k-mesh as a check (8 atoms, 1,352 k-points): 2.0 min on 4 vCPUs (Intel Xeon).", "r²SCAN single point (8 atoms, 648 k-points): 18 s on 4 vCPUs (AMD EPYC).", "Together these used 14 vCPU-minutes."]}}